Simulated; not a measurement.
{"formula": "Ba4Bi3O11", "space_group": "Amm2", "property": "plasma frequency and Fermi velocity", "method": {"name": "r²SCAN", "program": "The DFT code and BoltzTraP2 26.3.1", "known_error": "In our tests on 28 metals, its plasma frequencies missed the measured ones by 13% in the median and were mostly too high, most of all in the magnets Fe and FeSn, at 1.7 and 2.6 times the measured."}, "notes": ["BoltzTraP2 interpolated the bands from 288 irreducible k-points. The sums over the Fermi surface are at 300 K, without spin–orbit coupling. The plasma frequency is Drude's, unscreened. All electrons are taken to have one mean free path λ, which isn't calculated. Correlations that make electrons heavier are left out."], "caution": "Some of these results are doubtful; see the notes after them.", "values": {"plasma_frequency_eV": 1.3, "rms_fermi_velocity_1e5_m_per_s": 2.77, "resistivity_times_mean_free_path_1e-16_ohm_m2": 83.1, "lowest_plasma_frequency_eV": 0.3, "highest_plasma_frequency_eV": 1.6, "resistivity_times_mean_free_path_along_best_axis_1e-16_ohm_m2": 56.4, "resistivity_times_mean_free_path_along_worst_axis_1e-16_ohm_m2": null}, "structure": {"cell": {"a": 8.811, "b": 8.652, "c": 8.662}, "sites": [["Ba", "8f", 0.2441, 0.2302, 0], ["Bi", "2a", 0, 0, 0.2472], ["Bi", "2a", 0, 0, 0.7379], ["Bi", "2b", 0.5, 0, 0.733], ["O", "2a", 0, 0, 0.4919], ["O", "2a", 0, 0, 0.9896], ["O", "2b", 0.5, 0, 0.9631], ["O", "4c", 0.2299, 0, 0.2367], ["O", "4c", 0.2508, 0, 0.7401], ["O", "4d", 0, 0.2494, 0.7357], ["O", "4e", 0.5, 0.1979, 0.6152]], "relaxed_in": "r²SCAN", "starting_structure": "a calculated one from the Materials Project"}, "ground_state": {"method": "r²SCAN", "program": "dft", "energy_above_hull_meV_per_atom": 78, "magnetic_order": "none"}, "notes_on_the_results": {"notes": ["The plasma frequency is 1.60 eV along c, 1.57 along b and 0.30 along a, with a root mean square of 1.30. On their own k-mesh, these sums have 0.16 states per eV and atom at the Fermi level.", "The resistivity times λ is 56.4 × 10⁻¹⁶ Ω m² along c, 57.4 along b and 1100 along a, with a harmonic mean of 83.1. A product of over 999 isn't given as a value, since it is only rough, and the k-mesh's noise can make it far too low.", "The remaining notes are on the crystal's structure and ground state.", "By the formula's charges, its Bi has a partly filled s shell, so in the real crystal those ions may split into two valences and open a gap. In our tests BaBiO₃, SrBiO₃ and BiO₂ were metals with one Bi site, but had gaps in lower forms with two."]}, "run_times": {"this_property": ["r²SCAN single point with band energies, 5 runs (18 atoms, 150 k-points): from 23 s (bands at 50 k-points) to 57 s (bands at 320 k-points) on 16 vCPUs (AMD EPYC), summing to 3.6 min.", "BoltzTraP2, band interpolation and Boltzmann transport, 3 runs (18 atoms, 1 band): from 1 s (50 irreducible k-points) to 2 s (288 irreducible k-points) on 4 vCPUs (Intel Xeon), summing to 5 s.", "Together these used 58 vCPU-minutes."]}}